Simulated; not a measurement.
{"formula": "La5Zn2Ga", "space_group": "I4/mcm", "property": "Bader charges", "method": {"name": "r²SCAN, with Bader's analysis of the density", "program": "our DFT code", "known_error": "In our tests on over 100 crystals, our DFT code's and VASP's mean charges of an element differed by 0.01 e in the median, and by about 0.3 e at most, in perchlorates, where our DFT code's match a calculation with all the electrons."}, "notes": ["A Bader charge is not an oxidation state: in a salt it's usually smaller, and in an alloy it also counts how the atoms share the space.", "Our own script averages the atoms' charges, and gives any maximum of the density on a bond between two like atoms of a non-metal or metalloid to those atoms.", "Electrons between the atoms, as in an electride, count as an atom's unless the density has a maximum there."], "caution": "The crystal's structure or ground state is in some doubt; see the notes after the results.", "values": {"mean_charges_e": {"La": 0.9, "Zn": -1.31, "Ga": -1.89}, "mean_basin_volumes_Å3": {"La": 29.2, "Zn": 28.3, "Ga": 35.1}}, "structure": {"cell": {"a": 7.846, "c": 15.455}, "sites": [["La", "4c", 0, 0, 0], ["La", "16l", 0.1723, 0.6723, 0.153], ["Zn", "8h", 0.3852, 0.8852, 0], ["Ga", "4a", 0, 0, 0.25]], "relaxed_in": "r²SCAN", "starting_structure": "a calculated one from the Alexandria database"}, "ground_state": {"method": "r²SCAN", "program": "our DFT code", "energy_above_hull_meV_per_atom": 31, "magnetic_order": "ferromagnetic", "kind_of_order_is_decided_in_this_method": false}, "notes_on_the_results": {"notes": ["The remaining notes are on the crystal's structure and ground state.", "The magnetic order is undecided, since a rougher run with opposed spins, which are slight within the atomic spheres, ended near or below parallel spins and wasn't followed up. DFT often gives a metal weak moments that the real one lacks, so this one's may not be real."]}, "run_times": {"this_property": ["Our DFT code, r²SCAN single point with Bader charges, 2 runs (16 atoms, 200 k-points, spin-polarised): 55 s to 1.8 min each on 16 vCPUs (AMD EPYC)."]}}